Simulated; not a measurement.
{"formula": "SrPuBr6", "space_group": "R-3", "property": "relaxed structure and formation energy", "method": {"name": "r²SCAN+rVV10", "program": "dft", "known_error": "On compounds of Pa to Cm in our tests, with or without rVV10, it missed over 50 measured formation enthalpies by 0.07 to 0.08 eV per atom and 147 volumes by 2.2% on average."}, "notes": ["A learned potential took the relaxation's first steps, and DFT finished it. No distortion of lower symmetry was looked for, except any that an order of spins or orbitals brings, so the crystal may be unstable against one.", "The values with spin–orbit coupling rest on a further run, with no atom moved and the spins started along c. All the others leave it out. With Pa to Cm we haven't tested the coupling's effect on the formation energy against measurement, and it can differ much between functionals and between programs.", "The hull is built from a list of measured and predicted phases of these elements, in the same method. Most of those were relaxed by a learned potential and then loosely by DFT, which in a few left the potential's cell as it was.", "In our tests the cohesive energies of Th to Cm missed by up to 1 eV per atom.", "The density takes Pu's mass number as 244.", "Our list of phases has no other structure of this formula, so none was compared.", "A partly filled 5f shell has several states in r²SCAN, and a calculation can end in one that is up to 0.1 eV per atom above the lowest, with another gap and another ranking of the magnetic orders.", "The moments on plutonium are the spins alone, without the orbital moment, which opposes the spin and is usually as large or larger. The real moments on plutonium, and their order, may be quite different, or they may vanish.", "Plutonium has no stable isotope, so this crystal is radioactive.", "r²SCAN+rVV10 can choose the wrong magnetic order, or give one to a crystal that really has none."], "caution": "Some of these results are doubtful; see the notes after them.", "values": {"formation_energy_eV_per_atom": -1.866, "energy_above_hull_meV_per_atom": 32, "cohesive_energy_eV_per_atom": 3.68, "band_gap_eV": 0.88, "gap_is_direct": false, "least_direct_gap_eV": 1.02, "density_g_per_cm3": 4.84, "volume_Å3_per_atom": 34.82, "magnetic_order": "ferromagnetic", "kind_of_order_is_decided_in_this_method": false, "net_moment_μB_per_formula_unit": 4.0, "formation_energy_with_spin_orbit_eV_per_atom": -1.88, "band_gap_with_spin_orbit_eV": 0.95, "dimensions_of_bonding": 3, "is_polar": false, "nearest_neighbours_Å": {"Pu–Br": 2.76, "Sr–Br": 3.05}, "neighbours": {"Sr": "6 Br at 3.05 Å [SrBr₆ octahedron]", "Pu": "6 Br at 2.76 Å [PuBr₆ octahedron]", "Br": "1 Pu at 2.76 Å and 1 Sr at 3.05 Å"}, "lowest_mixture_of_other_formulas": [{"formula": "PuBr4", "space_group": "C2/c", "share_of_atoms": 0.625, "formation_energy_eV_per_atom": -1.583, "structure_is_by_analogy": true}, {"formula": "SrBr2", "space_group": "P4/n", "share_of_atoms": 0.375, "formation_energy_eV_per_atom": -2.424, "structure_is_from": "the Materials Project"}], "energy_above_that_mixture_meV_per_atom": 32}, "structure": {"cell": {"a": 6.949, "c": 19.983}, "sites": [["Sr", "3a", 0, 0, 0], ["Pu", "3b", 0, 0, 0.5], ["Br", "18f", -0.0024, 0.3616, 0.0857]], "relaxed_in": "r²SCAN+rVV10", "before_relaxation": {"source": "a calculated one from the Alexandria database", "space_group": "R-3", "cell": {"a": 7.215, "c": 20.079}, "sites": [["Sr", "3a", 0, 0, 0], ["Pu", "3b", 0, 0, 0.5], ["Br", "18f", 0.0124, 0.3607, 0.0869]]}}, "notes_on_the_results": {"notes": ["The lowest orders that were compared lie within 1 meV per magnetic atom of each other, so in this method the crystal would order only below about 10 K, if at all, unless other pairs of spins couple more strongly.", "Through its 6 Br, Sr shares corners with 6 Pu. Through its 6 Br, Pu shares corners with 6 Sr.", "The formation energy is relative to fcc Sr (ferromagnetic in r²SCAN+rVV10, unlike the real metal; the moments lower that metal by about 8 meV per Sr atom), distorted δ-Pu (not its usual form, antiferromagnetic in r²SCAN+rVV10, unlike the real metal) and solid Br₂.", "The magnetic order is undecided, since the lowest states are too close to rank with confidence.", "The gap depends on the order: in r²SCAN+rVV10 and on the same k-points, another state, with opposed spins and no net moment, has a gap that is 0.09 eV wider.", "The band gap is indirect, from Γ to the zone-boundary point k = (0, 0, 1.5). Both edges of the gap belong to the majority spin. The least direct gap within one spin lies at Γ. r²SCAN puts the filled 5f levels of plutonium too high and the empty ones too low, so the real gap may be much wider than r²SCAN's, as it was by 1.5 to 2 eV in our tests of three dioxides. Here k is in the reciprocal axes of the conventional cell."]}, "run_times": {"relaxation_and_ground_state": ["The learned potential PET-OMat, first guess at the structure, which DFT may not use (8 atoms): 5 s on 4 vCPUs (AMD EPYC).", "r²SCAN+rVV10 single point, 3 runs (8 atoms, spin-polarised): from 27 s (50 k-points, light settings) to 66 s (50 k-points) on 4 vCPUs (Intel Xeon), summing to 2.1 min.", "r²SCAN+rVV10 single point, 6 runs (spin-polarised): from 18 s (16 atoms, 32 k-points, light settings) to 1.9 min (16 atoms, 100 k-points) on 16 vCPUs (Intel Xeon), summing to 4.0 min.", "r²SCAN+rVV10 relaxation (8 atoms, 4×4×4 k-mesh, spin-polarised, 9 steps): 1.9 min on 16 vCPUs (Intel Xeon).", "r²SCAN+rVV10 single point with band energies, 2 runs (8 atoms, 200 k-points, spin-polarised): 33 s (bands at 25 k-points) and 37 s (bands at 88 k-points) on 16 vCPUs (Intel Xeon).", "r²SCAN+rVV10 single point with band energies (8 atoms, 50 k-points, bands at 15 k-points, spin-polarised): 79 s on 4 vCPUs (Intel Xeon).", "r²SCAN+rVV10+SOC single point with band energies (8 atoms, 50 k-points, bands at 15 k-points): 53 s on 16 vCPUs (Intel Xeon).", "Together these used 2.3 vCPU-hours."]}}